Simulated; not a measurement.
{"formula": "YPd2P2", "space_group": "P4/nmm", "property": "Bader charges", "method": {"name": "r²SCAN, with Bader's analysis of the density", "program": "our DFT code", "known_error": "In our tests on over 100 crystals, our DFT code's and VASP's mean charges of an element differed by 0.01 e in the median, and by about 0.3 e at most, in perchlorates, where our DFT code's match a calculation with all the electrons."}, "notes": ["Sites are numbered by element in the order of the structure's list, and are given only where an element's atoms differ by 0.05 e or more.", "A Bader charge is not an oxidation state: in a salt it's usually smaller, and in an alloy it also counts how the atoms share the space.", "Our own script averages the atoms' charges, and gives any maximum of the density on a bond between two like atoms of a non-metal or metalloid to those atoms.", "Electrons between the atoms, as in an electride, count as an atom's unless the density has a maximum there."], "structure": {"origin_choice": 2, "cell": {"a": 4.248, "c": 9.416}, "sites": [["Y", "2c", 0.25, 0.25, 0.257], ["Pd", "2a", 0.75, 0.25, 0], ["Pd", "2c", 0.25, 0.25, 0.6177], ["P", "2b", 0.75, 0.25, 0.5], ["P", "2c", 0.25, 0.25, 0.8666]], "relaxed_in": "r²SCAN", "starting_structure": "a guess, made by putting other elements into a known structure and scaling its cell"}, "values": {"mean_charges_e": {"Y": 1.82, "Pd": -0.41, "P": -0.5}, "charges_of_unlike_sites_e": {"Pd1": -0.36, "Pd2": -0.46, "P1": -0.43, "P2": -0.57}, "mean_basin_volumes_Å3": {"Y": 15.4, "Pd": 17.5, "P": 17.2}}, "ground_state": {"method": "r²SCAN", "program": "our DFT code", "energy_above_hull_meV_per_atom": 114, "magnetic_order": "none"}, "notes_on_the_results": {"notes": ["The remaining notes are on the crystal's structure and ground state.", "Another structure of this formula, one from the Materials Project in space group I4/mmm, lies 68 meV per atom below the crystal."]}, "run_times": {"this_property": ["Our DFT code, r²SCAN single point with Bader charges (10 atoms, 512 k-points): 27 s on 4 vCPUs (Intel Xeon)."]}}